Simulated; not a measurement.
{"formula": "InBr", "space_group": "Cmcm", "property": "the electronic and static permittivities, Born charges and optical vibrations at Γ", "method": {"name": "the dielectric response, starting from the crystal as relaxed in r²SCAN", "program": "our DFT code", "run_in": "r²SCAN", "as_run": ["Our DFT code calculated the response to a field and the vibrations at Γ by perturbation theory in r²SCAN, for the relaxed crystal."], "by_quantity": ["birefringence: r²SCAN, of the electrons alone, at long wavelengths; in size", "refractive index: r²SCAN, of the electrons alone, at long wavelengths"], "in_general": "Perturbation theory gives the electronic permittivity and, except in most magnets, the Born charges. Where it can't take the ground state's functional, another stands in. Harmonic vibrations give the ions' part. Against measurements, r²SCAN's electronic permittivity was typically 5% off (HSE06's 2%), at worst 31% high or 66% low, and the top frequency 3%. Across 120 crystals, r²SCAN's static permittivity was typically 4% off below 20, and 21% above. Our DFT code gives the electrons' response and force constants. A repeat uses VASP. Our own scripts take slopes where runs give only forces or Berry phases, impose symmetry and sum rules, find the modes, and apply Gonze and Lee's formulas."}, "notes": ["Our DFT code calculated the response to a field and the vibrations at Γ by perturbation theory in r²SCAN, for the relaxed crystal."], "structure": {"cell": {"a": 4.576, "b": 12.423, "c": 4.579}, "sites": [["In", "4c", 0, 0.1073, 0.25], ["Br", "4c", 0, 0.3477, 0.25]], "relaxed_in": "r²SCAN", "starting_structure": "a measured one from the Crystallography Open Database"}, "values": {"electronic_permittivity": 6.84, "static_permittivity": 54.7, "refractive_index": 2.615, "birefringence": 0.276, "lowest_optical_vibration_at_Γ_in_cm⁻¹": 20, "highest_vibration_at_Γ_without_the_longitudinal_shift_in_cm⁻¹": 96, "highest_vibration_at_Γ_with_the_longitudinal_shift_in_cm⁻¹": 139}, "notes_on_the_results": {"notes": ["Electronic permittivity ε∞, with the ions held: 6.03 along a, 7.02 along b and 7.47 along c, with a mean of 6.84. Well below the gap and above the vibrations, the mean gives a refractive index of 2.615, and the birefringence is 0.276. Light that passes straight through the layers has indices of 2.457 and 2.732, which differ by 0.276.", "Born charges in e, as means over directions: In +2.32, Br −2.32.", "Static permittivity, with the ions free and the cell held: 42.3 along a, 26.2 along b and 95.7 along c, with a mean of 54.7. For a field straight across the layers it is 26.2. Of the 47.9 that the ions add to the mean, 29.4 comes from the vibration at 31 cm⁻¹ (kinetic energy 59% Br and 41% In), 12.1 from that at 46 cm⁻¹ (59% Br and 41% In) and 6.40 from that at 72 cm⁻¹ (59% Br and 41% In). The polar vibrations' mean frequency, weighted by what each adds and taken over inverse squares, is 36 cm⁻¹.", "Optical vibrations at Γ, without the longitudinal shift, in cm⁻¹: 20, 31*, 43, 46*, 66, 69, 69, 72*, 96. Those marked * are infrared-active. The lowest one's kinetic energy is 100% In, and the highest one's 57% Br and 43% In. With the field that a long polar wave brings, the highest frequency in any direction is 139 cm⁻¹."]}, "run_times": {"this_calculation": ["Our DFT code, r²SCAN DFPT Γ-point phonons, permittivity and Born charges with their ground state (4 atoms, 120 k-points, 576-point k-mesh for the field's response in a reduced basis): 4.5 min on 4 vCPUs (Intel Xeon)."]}}